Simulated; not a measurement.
{"formula": "Ba3W2O9", "space_group": "R-3c", "property": "point defect", "of": {"defect": "Ta on W's site"}, "method": {"name": "HSE06 supercell at one k-point, with the atoms held where r²SCAN left them after a search in PBEsol, and corrected for its size", "program": "VASP 6.6.1, with our DFT code for the band gap and the permittivities, and pydefect 0.10.1 for the correction", "known_error": "Only two deep acceptors' levels were checked, which were 0.06 and 0.13 eV deeper than measured; it binds localised holes less deeply than our study in r²SCAN, by up to 2 eV in the widest gaps."}, "notes": ["Charges from +1 to −1 were calculated, in a supercell of 56 atoms whose images lie 10.2 Å apart. There, at one mean-value k-point, away from Γ, VASP relaxed seven defect structures with PBEsol, and then, with r²SCAN, the best at each charge that the defect held. A relaxation stops, often at its first step in the second functional, once it is predicted to gain under 4 meV more in the first or 8 meV in the second, and that gain is counted. One that runs out of steps may have up to 50 meV left. The size correction (after Kumagai and Oba) uses a static permittivity of 17.2 to 18.2 by axis.", "Where Ta has a partly filled d or f shell, its levels are less sure, since its structures and spins are r²SCAN's, and a hybrid too can misplace such a shell.", "This Ta has no valence electron left to give once the defect's charge is −1, so at +1 the further holes are on the host's atoms, some of which may have formed a new bond. Only the nearest neighbours are listed, so longer bonds may be left out.", "The remaining notes are on the crystal's structure and ground state.", "In a wide-gap oxide of Ti, V, Nb, Ta, Mo or W, the gap in r²SCAN is typically 0 to 15% below the measured edge of absorption, by our tests."], "caution": "Some of these results are doubtful; see the notes after them.", "structure": {"cell": {"a": 10.158, "c": 13.996}, "sites": [["Ba", "18e", 0.3291, 0, 0.25], ["W", "12c", 0, 0, 0.145], ["O", "18e", 0.8549, 0, 0.25], ["O", "36f", -0.0014, 0.1604, 0.0897]], "relaxed_in": "r²SCAN", "starting_structure": "a measured one from the Crystallography Open Database"}, "values": {"host_band_gap_eV": 5.01, "stable_charges": [1, 0, -1], "further_charges_may_be_stable": true, "transition_levels": [{"charges": "+1/0", "above_valence_band_eV": 0.56, "below_conduction_band_eV": 4.45}, {"charges": "0/-1", "above_valence_band_eV": 0.95, "below_conduction_band_eV": 4.06}]}, "ground_state": {"method": "r²SCAN", "program": "our DFT code", "energy_above_hull_meV_per_atom": 0, "magnetic_order": "none"}, "notes_on_the_results": {"notes": ["VASP then ran HSE06 on four of the defect's structures and on the perfect cell, with the atoms held. Those are the states that were stable in r²SCAN or might become so, and the hybrid hasn't tested any other charge. The valence-band top is the perfect cell's highest level, moved by r²SCAN's step from its k-point to the true top, and the gap of 5.0 eV is HSE06's by our DFT code. These values leave out spin–orbit coupling, which narrows the ground state's gap by 0.05 eV.", "As the Fermi level rises through the gap, the defect's charge goes from +1 to 0, then −1. (+1/0) lies 0.56 eV above the valence-band top and 4.45 eV below the conduction-band bottom. (0/−1) lies 0.95 eV above the valence-band top and 4.06 eV below the conduction-band bottom.", "Counting from the valence-band top, the study from r²SCAN's energies, in the same gap, has (0/−1) at 1.25 eV. That study's energy at a charge of 0 isn't plain r²SCAN's, whose self-interaction tends to spread a carrier. The trapped hole's energy is taken from its orbital, as calculated in the same structure without that carrier.", "At a charge of −1, it has 6 O at 1.88 to 2.16 Å, where W had 6 O at 1.81 to 2.08 Å. At a charge of 0, with one unpaired electron and 89% of the atoms' spin on two O, it has 6 O at 1.87 to 2.15 Å, where W had 6 O at 1.81 to 2.08 Å. At a charge of +1, it has 6 O at 1.83 to 2.28 Å, where W had 6 O at 1.81 to 2.08 Å, and lies 0.4 Å off the site, and 2 O atoms have moved 0.7 to 0.8 Å off their sites.", "With self-interaction taken out, the study in r²SCAN traps a hole 1.25 eV from the valence-band top, at a charge of 0. Methods can differ by half an eV or more on such a carrier, even on one structure.", "No starting structure put a second hole into the first one's distortion, so a state with two may lie lower than any here, which would deepen its level or add one.", "In the study in r²SCAN, the last hole at a charge of +1 is bound hardly more deeply, if at all, than one that traps itself in the perfect crystal, which gains 0.82 eV with its self-interaction avoided. So it may belong or pass to the host, and that charge may not be stable. In such a compound of W, HSE06's gap may be too wide as well as too narrow, and the levels' depths err with it."]}, "run_times": {"this_property": ["Our DFT code, HSE06 single point with band energies (28 atoms, 3×3×3 k-mesh, bands at 2 k-points): 1.7 min on 16 vCPUs (AMD EPYC).", "Our DFT code, r²SCAN single point with band energies (28 atoms, 54 k-points, bands at 4 k-points): 16 s on 4 vCPUs (AMD EPYC).", "Our DFT code, r²SCAN DFPT Γ-point phonons, permittivity and Born charges with their ground state (28 atoms, 3×3×3 k-mesh, further k-points of its own for the field's response): 56 s on 16 vCPUs (AMD EPYC).", "pydefect, finite-size charge corrections, 15 runs: 2 to 3 s each on 4 vCPUs (AMD EPYC), summing to 37 s.", "Its runs, timed or not, include those on the perfect crystal, and the semilocal search for the defect's structures."]}}